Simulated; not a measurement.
{"material": "amorphous SiO₂/largely crystalline HfO₂ with an oxide layer of 75% P and 25% Ti", "family": "dipole layers between amorphous silica and largely crystalline hafnia", "design": {"dopant": "P", "codopant": "Ti", "share": 25}, "added_cations_1e14_per_cm2": {"P": 5.44, "Ti": 1.81}, "method": "Learned potentials made this structure. NEP89 quenched the two films, and PET-MAD relaxed them, and then, with every mass set to 25 u, melted the middle of the stack at 5000 K, held it at 3200 K for 4.5 ps, cooled it to 1400 K in 9 ps and then to 100 K, and relaxed it. r²SCAN at 500 eV (PAW, Γ point, dipole correction) then relaxed it for up to 12 steps, towards 0.12 eV/Å. Atoms tagged 0 stayed where the potentials put them, and those tagged 2 moved as one body. The undoped stacks' and crystalline oxides' values were calculated beforehand in the DFT code, with the same PAW files. A threshold shift is the vacuum step of a blank, which is the same stack with a layer of HfO₂, less this stack's. Each film's order is measured by the strongest Bragg peak of its outermost 12 cations, which is 1 in a perfect crystal. With only that many atoms, even a glass has a sizeable peak by chance. They are mostly atoms that are held during the melt, so either film can be less ordered nearer the layer. A cell counts only if a chain of bonds to oxygen joins the silica to the hafnia. By our own rule, a bond is within 1.25 times the sum of two covalent radii, or 3.1 Å for Ag, Cd, Hg, Tl, Pb, Bi and Po. This test wasn't applied to the blank's cells, or to those of the check against measurements. In trials with P alone, no chain of bonds joined the silica to the hafnia in 3 of 16 cells. The shift of such a cell is that of two separate faces with the oxide between them, and not of a bonded gate stack.", "check_against_measurements": "This method missed its check: for six elements, differences between mean shifts were 0.32 V off, where 0.25 was allowed and predicting no change gives 0.44. That supports a large change's direction, and not its size. The other quantities are unchecked. No measured shift was compared for P. Measured with Ti alone, in other stacks: about +0.25 V for 1 nm of its oxide (Maeng et al., Applied Physics Letters 96, 082905, 2010).", "limits": "There is no silicon channel, gate metal or fixed charge, and the layer was put at the interface by hand. The potentials have no explicit long-range electrostatics. PET-MAD's energies favour large dipoles more than r²SCAN's do, so it probably exaggerates differences between layers. The slab's free faces can set its gap. The melt's height is fixed by an assumed volume for each oxide, which the added thickness mostly repeats.", "zero_of_the_shifts": "The blank only adds HfO₂ to HfO₂, which should shift nothing, yet its vacuum step lies 0.26 ± 0.05 V from that of the stack with no layer, for an unknown cause. So the zero of these shifts is unsure by about that much, and those from the blank were mostly more negative than the measured ones.", "threshold_shift_of_all_cells_V": {"mean": -0.419, "standard_error": 0.09, "cells": 112, "mean_from_the_stack_with_no_layer": -0.178}, "r2SCAN": {"vacuum_step_hafnia_less_silica_eV": -1.517, "slab_gap_eV": 3.051, "highest_filled_state_shares": {"O": 0.93, "Si": 0.0, "Hf": 0.07, "P": 0.0, "Ti": 0.0}, "lowest_empty_state_shares": {"O": 0.19, "Si": 0.0, "Hf": 0.01, "P": 0.02, "Ti": 0.78}, "threshold_shift_V": 0.75, "largest_force_left_eV_per_angstrom": 0.06, "dopants": {"P": {"effective_coordination_number": 3.89, "oxygen_bond_angstrom": 1.537, "share_of_its_oxygens_on_Si": 0.04, "share_of_its_oxygens_on_Hf": 0.74}, "Ti": {"effective_coordination_number": 4.29, "oxygen_bond_angstrom": 1.88, "share_of_its_oxygens_on_Si": 0.1, "share_of_its_oxygens_on_Hf": 0.5}}, "strongest_Bragg_peak_of_the_outermost": {"Hf": 1.0, "Si": 0.51}, "fewest_bonds_to_cut_to_part_the_films": 2, "Si_O_Si_bridges": 47, "oxygens_on_one_Si": 2, "O_O_bonds": 0}, "structure_from_the_learned_potentials": {"cell_angstrom": [10.5, 10.5, 30.0], "elements": "O Si Si O O Si Si O O Si O O O O O O Si Si O O O O O Si O O O O O Si O O Si Si Si O O O O O Si O Si O O Si O Si O O O O O O Si Si Si O Si O Si O O O O O Si Si Si O O O O O Hf O O O O O Hf O Hf O Hf O O O O Hf O O O O O Hf O Hf Hf O Hf O O Hf Hf O O O O Hf O O Hf O O Hf Hf O Hf Hf O Hf Hf O O O Hf O O O O Hf O Hf O O Hf Hf O O O O O O P O O P O P O O O O O P P O O O Ti P O O O Ti O O O O O", "tags": "100010010110110111110011000011111010011100101100100110011100101100100111222212212121221211222221122221211212112212211212111111212112211222111111111111111111111111111111111", "positions_angstrom": [[1.916, 3.207, 10.75], [0.858, 0.258, 6.547], [0.683, 7.931, 6.199], [0.767, 7.976, 7.83], [7.322, 2.998, 15.561], [5.648, 7.048, 6.454], [1.409, 3.101, 6.612], [4.199, 6.127, 12.305], [6.904, 7.275, 5.402], [3.295, 1.408, 13.014], [0.094, 9.433, 12.093], [8.52, 2.298, 8.075], [4.413, 2.049, 11.983], [5.179, 10.387, 11.211], [2.857, 6.079, 7.919], [2.498, 0.105, 12.37], [2.601, 6.367, 12.018], [4.907, 1.357, 10.593], [8.937, 7.503, 11.248], [1.913, 9.092, 10.189], [10.346, 3.455, 6.354], [1.143, 9.414, 5.665], [2.366, 2.697, 13.308], [9.346, 9.066, 11.107], [4.306, 6.373, 5.798], [8.108, 4.556, 6.853], [7.948, 8.412, 7.486], [8.141, 2.042, 5.602], [7.951, 9.858, 11.472], [7.578, 2.568, 9.414], [9.19, 4.965, 11.53], [2.338, 6.182, 10.42], [5.419, 6.63, 11.363], [8.178, 8.204, 5.866], [6.434, 9.406, 11.05], [1.36, 10.481, 8.07], [1.685, 6.778, 5.672], [3.682, 1.604, 9.531], [6.503, 9.167, 9.468], [2.223, 7.881, 12.467], [8.206, 0.493, 6.155], [6.148, 6.028, 7.602], [9.095, 3.427, 11.993], [6.993, 0.261, 7.25], [1.732, 5.156, 12.656], [1.711, 9.29, 11.813], [1.627, 2.932, 8.199], [8.802, 3.104, 6.678], [9.909, 9.37, 9.606], [5.395, 8.51, 7.183], [6.852, 3.969, 9.104], [8.501, 2.578, 10.752], [4.807, 6.581, 9.842], [9.749, 0.4, 6.67], [2.838, 5.842, 6.325], [2.74, 2.938, 9.405], [8.297, 6.095, 10.818], [6.796, 5.783, 11.374], [6.639, 9.308, 7.919], [1.596, 1.596, 5.979], [1.541, 3.588, 12.27], [2.412, 4.269, 6.04], [5.92, 8.094, 11.814], [6.309, 1.642, 9.813], [9.667, 7.594, 5.676], [8.064, 9.692, 5.16], [3.484, 5.77, 9.355], [0.899, 9.18, 8.92], [7.376, 5.182, 8.171], [8.336, 6.019, 9.185], [0.061, 3.004, 12.421], [3.789, 4.176, 9.293], [4.569, 6.476, 23.028], [4.238, 8.225, 24.839], [3.09, 9.976, 24.413], [7.047, 4.726, 24.793], [6.109, 6.16, 18.698], [9.492, 8.229, 24.836], [7.09, 9.979, 22.833], [1.656, 5.124, 15.62], [0.426, 1.226, 23.307], [0.278, 8.088, 18.671], [5.683, 4.725, 23.314], [7.558, 8.2, 20.963], [3.093, 2.976, 24.411], [1.795, 4.731, 24.789], [1.564, 9.21, 20.32], [7.096, 6.47, 22.831], [5.15, 1.007, 16.905], [7.513, 10.258, 20.661], [4.566, 2.976, 23.02], [4.564, 9.979, 23.028], [9.817, 6.48, 23.023], [1.794, 1.226, 24.779], [9.491, 4.731, 24.84], [3.378, 9.81, 21.123], [7.717, 4.342, 17.88], [8.346, 6.476, 24.416], [5.681, 1.228, 23.318], [9.489, 1.222, 24.835], [8.344, 2.977, 24.421], [9.538, 9.889, 20.011], [1.841, 2.98, 22.827], [2.152, 1.565, 19.452], [4.701, 6.572, 20.129], [7.096, 2.977, 22.835], [6.004, 1.148, 21.276], [9.817, 2.98, 23.031], [0.557, 1.666, 20.852], [10.023, 0.668, 16.81], [9.81, 9.976, 23.018], [7.05, 8.226, 24.785], [1.105, 3.477, 16.748], [1.841, 9.973, 22.826], [1.845, 6.476, 22.826], [6.618, 3.085, 20.709], [8.519, 6.54, 21.104], [4.235, 1.231, 24.839], [2.157, 8.832, 18.077], [3.093, 6.475, 24.414], [3.98, 7.95, 18.641], [6.698, 2.266, 17.338], [9.801, 2.989, 20.14], [8.272, 1.166, 17.587], [8.353, 4.408, 20.851], [0.045, 2.606, 18.281], [0.432, 4.73, 23.312], [1.415, 4.89, 18.34], [1.797, 8.228, 24.783], [8.254, 1.78, 20.355], [9.797, 3.62, 15.529], [8.344, 9.975, 24.415], [7.047, 1.23, 24.794], [5.08, 9.629, 17.761], [4.803, 8.251, 21.217], [4.237, 4.722, 24.834], [0.43, 8.23, 23.308], [5.679, 8.227, 23.315], [5.818, 2.871, 18.974], [5.63, 6.176, 15.264], [5.6, 4.908, 21.141], [6.468, 9.942, 19.073], [8.564, 6.397, 19.084], [3.194, 9.81, 16.587], [1.045, 6.487, 15.908], [2.793, 5.949, 20.162], [2.641, 3.478, 19.978], [1.867, 4.772, 19.794], [8.3, 3.191, 13.402], [0.072, 8.792, 19.995], [5.973, 8.483, 16.363], [3.814, 1.066, 14.499], [7.691, 7.685, 14.721], [10.225, 6.34, 16.737], [9.69, 9.266, 16.282], [8.68, 2.774, 14.882], [6.54, 7.231, 15.68], [3.5, 10.351, 19.099], [1.09, 0.146, 18.114], [10.268, 7.775, 21.128], [3.129, 1.076, 16.185], [7.506, 5.795, 18.164], [0.39, 7.227, 14.683], [3.181, 1.176, 21.141], [0.593, 4.723, 20.736], [9.322, 7.655, 15.697], [1.23, 1.585, 15.847], [9.128, 1.317, 14.975], [7.667, 6.692, 16.824], [2.797, 2.444, 17.51], [2.027, 7.405, 16.611]]}, "structure_after_r2SCAN": {"cell_angstrom": [10.5, 10.5, 30.0], "elements": "O Si Si O O Si Si O O Si O O O O O O Si Si O O O O O Si O O O O O Si O O Si Si Si O O O O O Si O Si O O Si O Si O O O O O O Si Si Si O Si O Si O O O O O Si Si Si O O O O O Hf O O O O O Hf O Hf O Hf O O O O Hf O O O O O Hf O Hf Hf O Hf O O Hf Hf O O O O Hf O O Hf O O Hf Hf O Hf Hf O Hf Hf O O O Hf O O O O Hf O Hf O O Hf Hf O O O O O O P O O P O P O O O O O P P O O O Ti P O O O Ti O O O O O", "tags": "100010010110110111110011000011111010011100101100100110011100101100100111222212212121221211222221122221211212112212211212111111212112211222111111111111111111111111111111111", "positions_angstrom": [[1.839, 3.163, 10.78], [0.858, 0.258, 6.547], [0.683, 7.931, 6.199], [0.767, 7.976, 7.83], [6.803, 2.174, 15.129], [5.648, 7.048, 6.454], [1.409, 3.101, 6.612], [4.18, 6.14, 12.294], [6.904, 7.275, 5.402], [3.219, 1.32, 12.996], [0.064, 9.379, 12.084], [8.52, 2.298, 8.075], [4.385, 1.991, 12.041], [5.163, 10.372, 11.185], [2.857, 6.079, 7.919], [2.434, 0.079, 12.254], [2.577, 6.341, 12.034], [4.888, 1.358, 10.621], [8.908, 7.466, 11.25], [1.904, 9.019, 10.177], [10.346, 3.455, 6.354], [1.143, 9.414, 5.665], [2.316, 2.612, 13.328], [9.322, 9.03, 11.091], [4.306, 6.373, 5.798], [8.108, 4.556, 6.853], [7.948, 8.412, 7.486], [8.141, 2.042, 5.602], [7.943, 9.838, 11.47], [7.576, 2.565, 9.407], [9.053, 4.906, 11.625], [2.287, 6.167, 10.439], [5.381, 6.645, 11.332], [8.178, 8.204, 5.866], [6.426, 9.403, 11.043], [1.36, 10.481, 8.07], [1.685, 6.778, 5.672], [3.661, 1.618, 9.567], [6.514, 9.159, 9.465], [2.17, 7.846, 12.497], [8.206, 0.493, 6.155], [6.148, 6.028, 7.602], [9.046, 3.341, 11.996], [6.993, 0.261, 7.25], [1.761, 5.111, 12.691], [1.668, 9.23, 11.788], [1.627, 2.932, 8.199], [8.802, 3.104, 6.678], [9.902, 9.357, 9.602], [5.395, 8.51, 7.183], [6.852, 3.969, 9.104], [8.582, 2.542, 10.676], [4.746, 6.62, 9.825], [9.749, 0.4, 6.67], [2.838, 5.842, 6.325], [2.699, 2.937, 9.44], [8.257, 6.057, 10.83], [6.732, 5.776, 11.318], [6.639, 9.308, 7.919], [1.596, 1.596, 5.979], [1.508, 3.552, 12.316], [2.412, 4.269, 6.04], [5.902, 8.094, 11.799], [6.298, 1.672, 9.865], [9.667, 7.594, 5.676], [8.064, 9.692, 5.16], [3.436, 5.777, 9.37], [0.899, 9.18, 8.92], [7.376, 5.182, 8.171], [8.352, 5.986, 9.198], [0.007, 3.04, 12.528], [3.741, 4.182, 9.358], [4.019, 5.639, 22.776], [3.689, 7.388, 24.587], [2.541, 9.139, 24.161], [6.498, 3.889, 24.541], [5.546, 5.445, 18.455], [8.942, 7.392, 24.584], [6.541, 9.142, 22.582], [1.03, 4.395, 15.416], [-0.123, 0.389, 23.055], [-0.26, 7.319, 18.388], [5.134, 3.888, 23.063], [7.038, 7.334, 20.702], [2.544, 2.138, 24.159], [1.246, 3.894, 24.537], [1.004, 8.464, 20.039], [6.547, 5.633, 22.58], [4.68, 0.269, 16.765], [6.961, 9.405, 20.413], [4.017, 2.139, 22.768], [4.015, 9.142, 22.777], [9.268, 5.642, 22.772], [1.244, 0.389, 24.527], [8.941, 3.894, 24.588], [2.834, 9.021, 20.862], [7.03, 3.69, 17.355], [7.797, 5.639, 24.164], [5.132, 0.391, 23.066], [8.939, 0.385, 24.583], [7.795, 2.14, 24.17], [8.972, 9.057, 19.769], [1.291, 2.143, 22.575], [1.534, 0.773, 19.237], [4.138, 5.784, 19.887], [6.547, 2.14, 22.583], [5.414, 0.287, 21.003], [9.267, 2.143, 22.779], [-0.022, 0.766, 20.728], [9.527, -0.028, 16.438], [9.261, 9.139, 22.766], [6.5, 7.389, 24.533], [0.596, 2.781, 16.647], [1.291, 9.136, 22.574], [1.296, 5.638, 22.575], [6.032, 2.247, 20.466], [7.999, 5.686, 20.839], [3.686, 0.394, 24.587], [1.599, 8.105, 17.772], [2.543, 5.638, 24.162], [3.358, 7.192, 18.422], [6.207, 1.601, 16.995], [9.242, 2.121, 20.05], [7.807, 0.531, 17.236], [7.766, 3.556, 20.605], [-0.38, 1.868, 18.235], [-0.118, 3.893, 23.06], [0.866, 4.216, 18.183], [1.248, 7.391, 24.532], [7.687, 0.923, 20.123], [9.243, 2.784, 15.616], [7.795, 9.138, 24.163], [6.498, 0.393, 24.542], [4.527, 8.908, 17.53], [4.275, 7.441, 20.975], [3.688, 3.885, 24.582], [-0.119, 7.393, 23.056], [5.13, 7.39, 23.063], [5.387, 2.144, 18.683], [5.099, 5.389, 15.141], [5.038, 4.09, 20.882], [5.966, 9.066, 18.804], [8.021, 5.514, 18.814], [2.658, 9.152, 16.314], [0.433, 5.778, 15.623], [2.241, 5.149, 20.036], [1.998, 2.687, 19.806], [1.282, 4.013, 19.642], [8.14, 2.856, 13.27], [-0.47, 7.986, 19.729], [5.32, 7.795, 16.04], [3.586, 0.785, 14.467], [7.068, 6.962, 14.455], [9.612, 5.668, 16.45], [9.134, 8.586, 15.927], [8.25, 2.097, 14.644], [5.943, 6.526, 15.46], [2.932, 9.609, 18.832], [0.503, -0.597, 17.823], [9.756, 6.942, 20.845], [2.662, 0.452, 16.007], [6.914, 5.089, 17.859], [-0.224, 6.468, 14.37], [2.604, 0.37, 20.913], [-0.002, 3.956, 20.574], [8.721, 6.966, 15.372], [0.786, 0.926, 15.626], [8.733, 0.653, 14.541], [7.089, 6.139, 16.635], [2.286, 1.728, 17.372], [1.426, 6.729, 16.26]]}, "notes_on_the_results": {"note": "This is one small cell. Its step scatters from cell to cell by 0.6 to 1.2 V, depending on the layer, so only the mean of many is a prediction. A state's shares are as the DFT code divides it among the atoms, and another division would give other shares. In 32 of the 112 cells in the mean, cutting 3 bonds or fewer would part the two films. The other 80 have a mean shift of −0.44 ± 0.11 V."}, "run_times": ["melt and quench of 2 cells with the learned potential PET-MAD, 64 runs (171 atoms): 2,286 to 6,537 s each on 4 vCPUs (AMD EPYC, Intel Xeon).", "r²SCAN relaxation, 127 runs (171 atoms): 95 to 1,172 s each on 16 vCPUs (AMD EPYC, Intel Xeon).", "HSE06 single point, 3 runs (171 atoms): 509 to 821 s each on 16 vCPUs (AMD EPYC, Intel Xeon)."]}